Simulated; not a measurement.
{"formula": "SiC", "space_group": "P6_3mc", "property": "point defect", "of": {"defect": "C vacancy", "site": ["C", "2b", "1/3", "2/3", 0.2186]}, "method": {"name": "DD-RSH-CAM supercell at one k-point, with the atoms relaxed from where r²SCAN left them after a search in PBEsol, and corrected for its size, with r²SCAN's changes of energy in a larger supercell of 304 atoms", "program": "VASP 6.6.1, with our DFT code for the band gap and the permittivities, and pydefect 0.10.1 for the correction", "known_error": "Seven anion vacancies' levels were 0.2 eV from measured ones on average; those tests had no larger supercell and no relaxation in the hybrid."}, "notes": ["VASP then relaxed the perfect cell and five of the defect's structures in DD-RSH-CAM, on the same lattice. The perfect cell's atoms hardly moved. The valence-band top is the perfect cell's highest level, moved by r²SCAN's step from its k-point to the true top, and the gap of 2.9 eV is DD-RSH-CAM's by our DFT code. DD-RSH-CAM's share of exact exchange falls from 100% at short range to 15% at long range, which is the inverse of the crystal's electronic permittivity, and is half way between at 0.3 Å.", "An element's sites are numbered in the order in which the structure lists them.", "The remaining notes are on the crystal's structure and ground state.", "The gap in r²SCAN is typically 20 to 30% too narrow, by our tests."], "caution": "Some of these results are doubtful; see the notes after them.", "structure": {"cell": {"a": 3.079, "c": 20.137}, "sites": [["Si", "2a", 0, 0, 0], ["Si", "2b", "1/3", "2/3", 0.1249], ["Si", "2b", "1/3", "2/3", 0.3751], ["Si", "2b", "1/3", "2/3", 0.75], ["C", "2a", 0, 0, 0.0938], ["C", "2b", "1/3", "2/3", 0.2186], ["C", "2b", "1/3", "2/3", 0.4688], ["C", "2b", "1/3", "2/3", 0.844]], "relaxed_in": "r²SCAN", "starting_structure": "a measured one from the Crystallography Open Database"}, "values": {"host_band_gap_eV": 2.89, "stable_charges": [2, 1, 0], "transition_levels": [{"charges": "+2/+1", "above_valence_band_eV": 1.86, "below_conduction_band_eV": 1.02}, {"charges": "+1/0", "above_valence_band_eV": 1.99, "below_conduction_band_eV": 0.9}], "capture_of_a_carrier": {"charge_before": 1, "captures": "hole", "zero_phonon_line_eV": 1.86, "relaxation_energy_eV": 0.6, "mean_phonon_energy_meV": 69, "huang_rhys_factor": 8.7, "classical_barrier_to_nonradiative_capture_eV": 0.66, "emission_peak_if_radiative_eV": 1.26, "emission_width_at_300_K_eV": 0.52}}, "ground_state": {"method": "r²SCAN", "program": "our DFT code", "energy_above_hull_meV_per_atom": 0, "magnetic_order": "none"}, "notes_on_the_results": {"notes": ["Charges from +4 to −2 were calculated, in a supercell of 144 atoms whose images lie 9.2 Å apart. There, at one mean-value k-point, away from Γ, VASP relaxed 54 defect structures with PBEsol, and then, with r²SCAN, the best at each charge that the defect held. A relaxation stops, often at its first step in the second functional, once it is predicted to gain under 4 meV more in the first or 8 meV in the second, and that gain is counted. One that runs out of steps may have up to 50 meV left. The size correction (after Kumagai and Oba) uses a static permittivity of 9.8 to 10.1 by axis. Each of three sites of C had its own search through the charges. The numbers here are for the site C2, on which the defect costs least in r²SCAN, to within 0.1 eV, in mid-gap. Of the four sites that C has, only three were calculated.", "With r²SCAN, VASP also relaxed the states that are stable or nearly so in a larger supercell, of 304 atoms whose images lie 13.4 Å apart, and corrected them likewise. That changed their energies by +0.23 eV at +2, +0.25 eV at +1, +0.23 eV at 0, +0.20 eV at −1 and +0.14 eV at −2. DD-RSH-CAM wasn't run in that cell, and its energies at those charges are given the same changes.", "As the Fermi level rises through the gap, the defect's charge goes from +2 to +1, then 0. (+2/+1) lies 1.86 eV above the valence-band top and 1.02 eV below the conduction-band bottom. (+1/0) lies 1.99 eV above the valence-band top and 0.90 eV below the conduction-band bottom. No negative state was found to be stable in the gap (though the crossing (0/−1) lies only 0.14 eV inside the conduction band).", "Counting from the valence-band top, the study from r²SCAN's energies, in HSE06's gap of 2.7 eV, has (+2/+1) at 1.67 eV; (+1/0) at 1.91 eV. That puts (+2/+1) 0.98 eV and (+1/0) 0.75 eV below HSE06's conduction-band bottom.", "At a charge of +2, its 4 nearest Si (at first 1.89 Å away) move about 0.15 Å outwards. At a charge of +1, with one unpaired electron and 52% of the atoms' spin on three Si, its 4 nearest Si (at first 1.89 Å away) move about 0.05 Å outwards. At a charge of 0, its 4 nearest Si (at first 1.89 Å away) move about 0.05 Å inwards.", "At a charge of −2 it can rearrange, but the best such structure that was found misses being stable by 0.27 eV where it comes nearest: its 4 nearest Si (at first 1.89 Å away) move by up to 0.6 Å inwards.", "The defect's own relaxation in DD-RSH-CAM gained 0.00 eV at +2, 0.00 eV at +1, 0.00 eV at 0, 0.01 eV at −1 and 0.01 eV at −2.", "At a charge of +1 the defect can capture a hole from the valence-band top, which frees 1.86 eV. The atoms then move, by 1.7 amu^½ Å in mass-weighted distance, and give 0.60 eV to phonons, so the emission peaks at 1.26 eV. Of that relaxation, 0.08 eV is the correction for the cell's size, mostly for the ions' polarisation beyond it. The motion and its forces are only those within the cell. By the forces that set off that motion, the phonons' mean energy is 69 meV, and so the Huang–Rhys factor is 8.7. That makes the band 0.48 eV wide at half its height in the cold, and 0.52 eV at 300 K. The two states' parabolas cross 0.66 eV up, which is the classical barrier to capture without light. Any error in DD-RSH-CAM's gap passes into these energies. Stiff modes rule the phonons' mean energy, so the Huang–Rhys factor is a lower bound. This hybrid's light wasn't checked against measurement.", "The levels on the other sites are only for information, and are from r²SCAN's energies in the first supercell, counted from HSE06's valence-band top. On C3 it costs 0.06 eV less in mid-gap, and has (+2/+1) at 1.73 eV; (+1/0) at 1.99 eV. On C4 it costs 0.04 eV more in mid-gap, and has (+2/+1) at 1.71 eV; (+1/0) at 2.00 eV.", "The charge +1 is stable by only 0.06 eV, which is within this method's error, so it may not be stable at all.", "The remaining notes are on the crystal's structure and ground state.", "One structure of this formula that might lie lower, SiC (a second form in space group R3m, with 98 atoms in its primitive cell), went uncalculated, so the energy above the hull may be too low."]}, "run_times": {"this_property": ["Our DFT code, r²SCAN DFPT permittivity and Born charges with their ground state (16 atoms, 128 k-points, further k-points of its own for the field's response): 10 s on 16 vCPUs (AMD EPYC).", "Our DFT code, RPA@r²SCAN dielectric matrix at one q-point with its ground state (16 atoms, 9 k-points, 690 empty bands, 150 eV screening cutoff): 20 s on 16 vCPUs (AMD EPYC).", "Our DFT code, DD-RSH-CAM single point (16 atoms, 128 k-points): 38 s on 16 vCPUs (AMD EPYC).", "Our DFT code, r²SCAN single point (16 atoms, 128 k-points): 8 s on 4 vCPUs (AMD EPYC).", "Our DFT code, HSE06 single point (16 atoms, 128 k-points): 29 s on 16 vCPUs (AMD EPYC).", "Our DFT code, r²SCAN single point with band energies (16 atoms, 200 k-points, bands at 4 k-points): 8 s on 4 vCPUs (AMD EPYC).", "Our DFT code, r²SCAN DFPT Γ-point phonons, permittivity and Born charges with their ground state (16 atoms, 128 k-points, further k-points of its own for the field's response): 30 s on 16 vCPUs (AMD EPYC).", "pydefect, finite-size charge corrections, 67 runs: 2 to 5 s each on 4 vCPUs, summing to 3.3 min.", "Its runs, timed or not, include those on the perfect crystal, and the semilocal search for the defect's structures."]}}